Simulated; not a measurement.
{"formula": "C24H28Co2", "space_group": "P-1", "property": "Bader charges", "method": {"name": "r²SCAN+rVV10, with Bader's analysis of the density", "program": "our DFT code", "known_error": "In our tests on over 100 crystals, our DFT code's and VASP's mean charges of an element differed by 0.01 e in the median, and by about 0.3 e at most, in perchlorates, where our DFT code's match a calculation with all the electrons."}, "notes": ["Sites are numbered by element in the order of the structure's list, and are given only where an element's atoms differ by 0.05 e or more.", "A Bader charge is not an oxidation state: in a salt it's usually smaller, and in an alloy it also counts how the atoms share the space.", "Our own script averages the atoms' charges, and gives any maximum of the density on a bond between two like atoms of a non-metal or metalloid to those atoms.", "The remaining notes are on the crystal's structure and ground state.", "Without a U, the gap in r²SCAN+rVV10 of a compound with moments on an open d shell can be several times too narrow.", "r²SCAN+rVV10 can choose the wrong magnetic order, or give one to a crystal that really has none."], "structure": {"cell": {"a": 7.834, "b": 8.002, "c": 9.041, "alpha": 68.48, "beta": 83.83, "gamma": 62.23}, "sites": [["Co", "2i", 0.1112, 0.106, 0.2807], ["C", "2i", 0.0049, 0.903, 0.3481], ["C", "2i", 0.0507, 0.8995, 0.4999], ["C", "2i", 0.0691, 0.7217, 0.304], ["C", "2i", 0.1399, 0.8937, 0.7392], ["C", "2i", 0.1621, 0.7677, 0.6509], ["C", "2i", 0.1944, 0.3248, 0.1461], ["C", "2i", 0.2472, 0.1849, 0.0678], ["C", "2i", 0.2521, 0.8273, 0.891], ["C", "2i", 0.3041, 0.5495, 0.6941], ["C", "2i", 0.2916, 0.2166, 0.3035], ["C", "2i", 0.3672, 0.989, 0.1791], ["C", "2i", 0.4005, 0.0091, 0.3232], ["H", "2i", 0.0151, 0.36, 0.6399], ["H", "2i", 0.0523, 0.7628, 0.1755], ["H", "2i", 0.1, 0.4856, 0.0957], ["H", "2i", 0.1694, 0.9206, 0.9614], ["H", "2i", 0.2009, 0.2186, 0.9476], ["H", "2i", 0.2212, 0.6159, 0.3428], ["H", "2i", 0.2494, 0.4681, 0.655], ["H", "2i", 0.2899, 0.67, 0.9646], ["H", "2i", 0.2786, 0.2825, 0.3916], ["H", "2i", 0.3389, 0.4745, 0.8228], ["H", "2i", 0.3869, 0.839, 0.8675], ["H", "2i", 0.4397, 0.5322, 0.6378], ["H", "2i", 0.4269, 0.8494, 0.1568], ["H", "2i", 0.485, 0.8874, 0.4298]], "relaxed_in": "r²SCAN+rVV10", "starting_structure": "a measured one from the Crystallography Open Database"}, "values": {"mean_charges_e": {"Co": 0.72, "C": -0.1, "H": 0.03}, "charges_of_unlike_sites_e": {"C1": -0.1, "C2": -0.14, "C3": 0.01, "C4": -0.1, "C5": -0.1, "C6": -0.16, "C7": -0.14, "C8": -0.01, "C9": 0.0, "C10": -0.15, "C11": -0.16, "C12": -0.14, "H1": 0.01, "H2": 0.02, "H3": 0.07, "H4": 0.01, "H5": 0.06, "H6": 0.01, "H7": 0.01, "H8": 0.02, "H9": 0.05, "H10": 0.03, "H11": 0.05, "H12": 0.01, "H13": 0.07, "H14": 0.06}, "mean_basin_volumes_Å3": {"Co": 11.3, "C": 10.1, "H": 7.0}}, "ground_state": {"method": "r²SCAN+rVV10", "program": "our DFT code", "energy_above_hull_meV_per_atom": 156, "magnetic_order": "antiferromagnetic"}, "notes_on_the_results": {"notes": ["The remaining notes are on the crystal's structure and ground state.", "Its volume ends 5% smaller than in the measured structure from which it began. The calculation leaves out thermal and zero-point expansion."]}, "run_times": {"this_property": ["Our DFT code, r²SCAN+rVV10 single point with Bader charges (54 atoms, 100 k-points, spin-polarised): 3.7 min on 16 vCPUs (AMD EPYC)."]}}